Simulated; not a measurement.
{"formula": "CaMg2As2", "space_group": "P-3m1", "property": "point defect", "of": {"defect": "Ca on Mg's site"}, "method": {"name": "DD-RSH-CAM supercell at one k-point, with the atoms held where r²SCAN left them after a search in PBEsol, and corrected for its size", "program": "VASP 6.6.1, with our DFT code for the band gap and the permittivities, and pydefect 0.10.1 for the correction"}, "notes": ["Charges from +2 to −2 were calculated, in a supercell of 50 atoms whose images lie 10.4 Å apart. There, at one mean-value k-point, away from Γ, VASP relaxed 15 defect structures with PBEsol, and then, with r²SCAN, the best at each charge that the defect held. A relaxation stops, often at its first step in the second functional, once it is predicted to gain under 4 meV more in the first or 8 meV in the second, and that gain is counted. One that runs out of steps may have up to 50 meV left. The size correction (after Kumagai and Oba) uses a static permittivity of 13.2 to 15.6 by axis.", "An electron that might trap itself beside it wasn't sought. Only the nearest neighbours are listed, so longer bonds may be left out.", "The remaining notes are on the crystal's structure and ground state.", "The gap in r²SCAN is typically 20 to 30% too narrow, by our tests."], "structure": {"cell": {"a": 4.347, "c": 7.117}, "sites": [["Ca", "1a", 0, 0, 0], ["Mg", "2d", "1/3", "2/3", 0.3662], ["As", "2d", "1/3", "2/3", 0.7492]], "relaxed_in": "r²SCAN", "starting_structure": "a measured one from the Crystallography Open Database"}, "values": {"host_band_gap_eV": 2.11, "stable_charges": [0], "transition_levels": []}, "ground_state": {"method": "r²SCAN", "program": "our DFT code", "energy_above_hull_meV_per_atom": 0, "magnetic_order": "none"}, "notes_on_the_results": {"notes": ["VASP then ran DD-RSH-CAM on one of the defect's structures and on the perfect cell, with the atoms held. Those are the states that were stable in r²SCAN or might become so, and the hybrid hasn't tested any other charge. The valence-band top is the perfect cell's highest level, moved by r²SCAN's step from its k-point to the true top, and the gap of 2.1 eV is DD-RSH-CAM's by our DFT code. DD-RSH-CAM's share of exact exchange falls from 100% at short range to 13% at long range, which is the inverse of the crystal's electronic permittivity, and is half way between at 0.4 Å.", "The defect is neutral at every Fermi level, with no level found in the gap. No positive state was found to be stable in the gap. No negative state was found to be stable in the gap.", "Counting from the valence-band top, the study from r²SCAN's energies, in HSE06's gap of 1.9 eV, has no level in the gap.", "At a charge of 0, it has 4 As at 2.76 to 2.82 Å and 3 Mg at 3.22 Å, where Mg had 4 As at 2.64 to 2.73 Å and 3 Mg at 3.15 Å."], "on_the_method": {"known_error": "This sort of defect wasn't checked systematically, but donors' levels deeper than 0.1 eV were 0.4 eV from measured ones on average, and anion vacancies' 0.2 eV."}}, "run_times": {"this_property": ["Our DFT code, r²SCAN DFPT permittivity and Born charges with their ground state (5 atoms, 144 k-points, further k-points of its own for the field's response): 34 s on 4 vCPUs (AMD EPYC 9R45).", "Our DFT code, RPA@r²SCAN dielectric matrix at one q-point with its ground state (5 atoms, 9 k-points, 1,046 empty bands, 150 eV screening cutoff): 14 s on 16 vCPUs (AMD EPYC).", "Our DFT code, DD-RSH-CAM single point (5 atoms, 108 k-points): 19 s on 16 vCPUs (AMD EPYC).", "Our DFT code, DD-RSH-CAM's screened stand-in single point with band energies (5 atoms, 108 k-points, bands at 2 k-points): 24 s on 16 vCPUs (AMD EPYC).", "Our DFT code, r²SCAN single point (5 atoms, 108 k-points): 4 s on 4 vCPUs (AMD EPYC).", "Our DFT code, HSE06 single point with band energies (5 atoms, 108 k-points, bands at 2 k-points): 23 s on 16 vCPUs (AMD EPYC).", "Our DFT code, r²SCAN single point with band energies (5 atoms, 196 k-points, bands at 4 k-points): 5 s on 4 vCPUs (AMD EPYC).", "Our DFT code, r²SCAN DFPT Γ-point phonons, permittivity and Born charges with their ground state (5 atoms, 144 k-points, 405-point k-mesh for the density and further k-points of its own for the field's response): 19 s on 16 vCPUs (AMD EPYC).", "pydefect, finite-size charge corrections, 12 runs: 2 s each on 4 vCPUs (AMD EPYC), summing to 24 s.", "Its runs, timed or not, include those on the perfect crystal, and the semilocal search for the defect's structures."]}}